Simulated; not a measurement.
{"formula": "TiAuIn", "space_group": "F-43m", "property": "band gap", "method": {"name": "HSE06, without phonons or spin–orbit coupling, but for the values that name the coupling", "program": "dft"}, "notes": ["The change that spin–orbit coupling makes to the gap is from HSE06 made self-consistent with it."], "caution": "The crystal's structure or ground state is in some doubt; see the notes after the results.", "structure": {"cell": {"a": 6.29}, "sites": [["Ti", "4a", 0, 0, 0], ["Au", "4c", 0.25, 0.25, 0.25], ["In", "4b", 0.5, 0.5, 0.5]], "relaxed_in": "r²SCAN", "starting_structure": "a calculated one from the Alexandria database"}, "values": {"band_gap_eV": 0.71, "gap_type": "indirect", "valence_top_at": "Γ", "conduction_bottom_at": "X", "least_direct_gap_eV": 1.16, "least_direct_gap_at": "X", "band_gap_with_spin_orbit_eV": 0.67, "least_direct_gap_with_spin_orbit_eV": 1.07}, "ground_state": {"method": "r²SCAN", "program": "dft", "energy_above_hull_meV_per_atom": 4, "band_gap_eV": 0.54, "band_gap_with_spin_orbit_eV": 0.46, "magnetic_order": "none"}, "notes_on_the_results": {"notes": ["The remaining notes are on the crystal's structure and ground state.", "Learned potentials relaxed some other structures of this formula and put them higher, and DFT didn't calculate them, so one may still be lower."], "on_the_method": {"known_error": "In our tests on 27 semiconductors to which it gave under 1 eV, HSE06 missed the measured gap by 0.2 eV on average."}}, "run_times": {"this_property": ["HSE06 single point with band energies (3 atoms, 6×6×6 k-mesh, bands at 2 k-points): 12 s on 16 vCPUs (AMD EPYC).", "HSE06 single point (3 atoms, 4×4×4 k-mesh): 7 s on 16 vCPUs (AMD EPYC).", "HSE06+SOC single point (3 atoms, 4×4×4 k-mesh): 19 s on 16 vCPUs (AMD EPYC).", "Together these used 10 vCPU-minutes."]}}